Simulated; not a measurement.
{"formula": "In3AlAs4", "space_group": "P-43m", "property": "barrier to an ion's migration", "of": {"ion": "Al", "charge": 3, "mechanism": "vacancy", "path": "the easiest"}, "method": {"name": "HSE06 in a supercell, on paths from nudged elastic bands in the learned potential PET-MAD", "program": "The DFT code, with UPET 0.3.1 and ASE 3.30 for the paths", "known_error": "In our tests on 21 barriers of charged defects in insulators, nearly all of them vacancies, HSE06 missed the measured one by 0.16 eV on average and was too low in 17, where r²SCAN missed by 0.13 eV; none of those had a charge of over 2, for which supercells err more; the highest of those barriers is about 2.7 eV."}, "notes": ["The barrier is the least energy, above the lowest form of one isolated vacancy, at which the hops that were found join into an endless path. The energy to make the vacancy, its binding to other defects, and zero-point motion are left out.", "The potential's own values and the size corrections come from structures that the learned potential PET-MAD relaxed and DFT didn't. The potential was trained on r²SCAN, and has no notion of charge.", "Each energy has its own size correction, for the strain between the defect and its periodic copies, which the potential finds in a cell of 256 atoms. By a sum over point charges, the charge's interaction with its copies makes the barrier too high by about 4.6 eV divided by the static permittivity, which wasn't calculated.", "HSE06 samples the supercell's whole zone with a mesh of 4 k-points.", "Fixed settings of the search for hops, unless a run says otherwise: BFGS relaxes the defect's forms to 0.015 eV/Å or for 150 steps, whichever comes first. A band starts with 5 to 9 images between its ends, and has springs of 1 eV/Å² and the improved tangent. FIRE moves it to 0.3 eV/Å or for 25 steps, and then, with its top image climbing and looser limits for the others, to 0.04 eV/Å or for 80 steps. A band that passes a resting place is split there. A top image that hasn't settled is then moved on its own, by BFGS. A hop is given up if its ends relax to other places, if over 0.12 eV/Å is left on its top image, or if an atom jumps over 2.2 Å between images. In a larger cell BFGS relaxes each form and saddle to 0.01 eV/Å or for 110 steps, with a saddle kept from moving along its band. Any band still running 120 minutes into the search is stopped, and so is any relaxation at 180 minutes.", "Fixed settings of DFT's correction of a hop: it takes up to 10 quasi-Newton steps, which start from the potential's force constants and move no atom over 0.2 Å. They end once the next is predicted to change the energy by under 0.02 eV, or 0.06 after the last that is allowed, and that change is added. A saddle whose first forces reach 0.15 eV/Å (rms) is also tested by a step off it, if any step is left. HSE06 takes its own such steps after the semilocal functional's, from that one's geometry and force constants wherever it has settled the cell."], "caution": "Some of these results are doubtful; see the notes after them.", "structure": {"cell": {"a": 5.972}, "sites": [["In", "3c", 0, 0.5, 0.5], ["Al", "1a", 0, 0, 0], ["As", "4e", 0.2391, 0.2391, 0.2391]], "relaxed_in": "r²SCAN+rVV10", "starting_structure": "an ordered model of a disordered alloy, made by putting other elements into a structure from the Materials Project or the Crystallography Open Database and relaxing it with the learned potential PET-OMat"}, "values": {"barrier_by_its_own_sites_alone_eV": 2.77, "path_crosses_the_crystal": "in all three directions", "hops_calculated_in_DFT": [{"between": "two Al sites", "length_Å": 5.97, "direction": "along ⟨100⟩", "saddle_above_the_lowest_form_eV": 2.77}], "neighbours_of_the_moving_ion": {"at_the_limiting_saddle": "3 As at 2.39 to 2.59 Å and 4 In at 3.12 to 3.42 Å", "nearest_other_atom_there": "As at 3.13 Å", "nearest_As_there_had_they_not_moved": "2.20 to 2.88 Å", "nearest_As_when_it_is_on_its_lattice_site": "4 at 2.47 Å"}, "size_correction_in_the_barrier_eV": -0.23, "by_the_learned_potential_alone": {"barrier_by_its_own_sites_alone_eV": 2.66, "energies_along_the_limiting_hop_without_size_correction_eV": [0.0, 0.35, 2.14, 2.9, 2.78, 2.76, 2.78, 2.88, 1.95, 0.3, 0.0], "limiting_hop_bows_by_Å": 0.4}}, "ground_state": {"method": "r²SCAN+rVV10", "program": "dft", "energy_above_hull_meV_per_atom": 8, "magnetic_order": "none"}, "notes_on_the_results": {"notes": ["Only hops between Al's own sites were tried, and the limiting one is 5.97 Å long, while In has like sites 4.22 Å from them. A path by way of those is probably lower, so this needn't be Al's real barrier. In three zinc-blende alloys, an ion's barrier by such long hops was 1.7 to 2.3 times that by short ones, at a composition where it had most of the sites.", "The supercell has 64 atoms and repeats every 11.9 Å, with the crystal's lattice held. The vacancy is made by removing Al³⁺, against a uniform background charge, so no polaron goes with it. A real vacancy may take a lower charge than that. The lattice is r²SCAN+rVV10's, and HSE06's own could give another barrier. Nothing is added to HSE06 for the dispersion forces that the ground state's method has. The potential has no notion of charge, so its own energies may be those of another charge.", "In the potential, and before any correction for the cell's size, the limiting hop has a resting place on the way, 0.13 eV below the saddle.", "For comparison, r²SCAN+rVV10 by the DFT code puts the limiting saddle 2.69 eV above the same form of the vacancy, with the same correction for the cell's size, where HSE06 has 2.77.", "On the vacancy and the saddle as r²SCAN+rVV10 had relaxed them, HSE06 found forces of 0.04 and 0.04 eV/Å (rms), so small that the gain from relaxing was only estimated.", "In the supercell the potential has 2.90 eV for the saddle that limits its own easiest path, and on the same structures, with no atom moved, a second potential, PET-OMat, has 2.55 eV.", "The search follows a limited number of forms and hops, and can miss a lower path. Of 2 candidate hops, 1 was followed to a saddle.", "The remaining notes are on the crystal's structure and ground state.", "At its size, the gap in r²SCAN+rVV10 is typically 20 to 40% too narrow, by our tests, and can be under half the real one."]}, "run_times": {"this_property": ["HSE06 single point (8 atoms, 54 k-points): 14 s on 16 vCPUs (AMD EPYC).", "HSE06 single point, 2 runs (63 atoms, 4 k-points, charged cell): 55 to 70 s each on 32 vCPUs (AMD EPYC).", "r²SCAN+rVV10 single point, 3 runs: from 5 s (8 atoms, 54 k-points) to 46 s (63 atoms, 4 k-points, charged cell) on 4 vCPUs (AMD EPYC), summing to 95 s.", "r²SCAN+rVV10 single point, 2 runs (63 atoms, 4 k-points, charged cell): 13 to 19 s each on 16 vCPUs (AMD EPYC).", "The learned potential PET-MAD, relaxations and nudged elastic bands for a vacancy's hops (63 atoms, at least 1 path, minima and saddles relaxed again with 255 atoms): 1.7 min on 16 vCPUs (Intel Xeon).", "The learned potential PET-MAD, finite-difference Hessian to precondition DFT's steps, 2 runs (63 atoms): 49 to 52 s each on 4 vCPUs (Intel Xeon).", "Together these used 2.0 vCPU-hours."]}}